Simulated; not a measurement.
{"formula": "Y6SbAs2S3", "space_group": "C2/m", "property": "electric field gradients and quadrupole couplings", "method": {"name": "r²SCAN", "program": "dft", "known_error": "In our tests on 74 crystals, 83 quadrupole couplings of various elements lay typically 10% from the measured ones, and within 25% four times in five, though small ones can be far off."}, "notes": ["The gradients are for atoms at rest. Vzz is the tensor's principal value of largest size. A coupling is the size of eQVzz/h, for the isotope's tabulated quadrupole moment Q (Stone, IAEA, INDC(NDS)-0833, 2021). A site's number counts its element's sites in the structure's order.", "Spin–orbit coupling is left out, which can move the gradients at and beside Sb. In our tests it moved some heavy elements' by next to nothing, and Bi's in Bi₂Se₃ by over half."], "values": {"sites": {"Y1": {"Vzz_1e21_V_per_m2": 0.65, "asymmetry": 0.09}, "Y2": {"Vzz_1e21_V_per_m2": -1.75, "asymmetry": 0.4}, "Y3": {"Vzz_1e21_V_per_m2": 1.73, "asymmetry": 0.2}, "Sb": {"Vzz_1e21_V_per_m2": 1.84, "asymmetry": 0.63, "isotope": "121Sb", "quadrupole_coupling_size_MHz": 24.2, "highest_NQR_line_MHz": 6.81}, "As": {"Vzz_1e21_V_per_m2": 1.95, "asymmetry": 0.03, "Vzz_axis": "at 54° to its shortest bond (to Y)", "isotope": "75As", "quadrupole_coupling_size_MHz": 14.7, "highest_NQR_line_MHz": 7.35}, "S1": {"Vzz_1e21_V_per_m2": -1.73, "asymmetry": 0.54, "isotope": "33S", "quadrupole_coupling_size_MHz": 2.9, "highest_NQR_line_MHz": 1.52}, "S2": {"Vzz_1e21_V_per_m2": -1.66, "asymmetry": 0.01, "isotope": "33S", "quadrupole_coupling_size_MHz": 2.78, "highest_NQR_line_MHz": 1.39}}}, "structure": {"cell": {"a": 17.694, "b": 4.07, "c": 8.128, "beta": 102.88}, "sites": [["Y", "4i", 0.1673, 0, 0.5826], ["Y", "4i", 0.1727, 0, 0.0891], ["Y", "4i", 0.4994, 0, 0.732], ["Sb", "2a", 0, 0, 0], ["As", "4i", 0.3327, 0, 0.6658], ["S", "2c", 0, 0, 0.5], ["S", "4i", 0.3344, 0, 0.1674]], "relaxed_in": "r²SCAN", "starting_structure": "a calculated one from the Alexandria database"}, "ground_state": {"method": "r²SCAN", "program": "dft", "energy_above_hull_meV_per_atom": 31, "magnetic_order": "none"}, "notes_on_the_results": {"notes": ["By Löwdin's projections, As's p orbital along the axis of Vzz holds 1.35 electrons, and the two across it 1.36 each on average. These counts move charge from anions to cations, so they compare only between sites with like neighbours, and to about 0.03 electron. In our tests an imbalance of under 0.2 electron followed the gradient poorly.", "At Y1, Y2, Y3, Sb, S1 and S2, a coarser mesh of k-points may change the gradient by up to a quarter, or by 0.04 × 10²¹ V/m² where it is small."]}, "run_times": {"this_property": ["r²SCAN single point with electric field gradients, 2 runs (12 atoms): 19 s (288 k-points) and 28 s (756 k-points) on 16 vCPUs (AMD EPYC).", "r²SCAN single point (12 atoms, 288 k-points): 17 s on 16 vCPUs (AMD EPYC).", "Together these used 17 vCPU-minutes."]}}